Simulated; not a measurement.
{"formula": "Sr2Pd4AgIn3", "space_group": "P-4m2", "property": "plasma frequency and Fermi velocity", "method": {"name": "r²SCAN", "program": "The DFT code and BoltzTraP2 26.3.1", "known_error": "In our tests on 28 metals, its plasma frequencies missed the measured ones by 13% in the median and were mostly too high, most of all in the magnets Fe and FeSn, at 1.7 and 2.6 times the measured."}, "notes": ["BoltzTraP2 interpolated the bands from 1470 irreducible k-points. The sums over the Fermi surface are at 300 K, without spin–orbit coupling. The plasma frequency is Drude's, unscreened. All electrons are taken to have one mean free path λ, which isn't calculated. Correlations that make electrons heavier are left out."], "values": {"plasma_frequency_eV": 4.76, "rms_fermi_velocity_1e5_m_per_s": 6.55, "resistivity_times_mean_free_path_1e-16_ohm_m2": 14.8, "lowest_plasma_frequency_eV": 3.75, "highest_plasma_frequency_eV": 5.2, "resistivity_times_mean_free_path_along_best_axis_1e-16_ohm_m2": 12.5, "resistivity_times_mean_free_path_along_worst_axis_1e-16_ohm_m2": 23.3}, "structure": {"cell": {"a": 4.618, "c": 10.809}, "sites": [["Sr", "2g", 0, 0.5, 0.2484], ["Pd", "1a", 0, 0, 0], ["Pd", "1b", 0.5, 0.5, 0], ["Pd", "2g", 0, 0.5, 0.6345], ["Ag", "1c", 0.5, 0.5, 0.5], ["In", "1d", 0, 0, 0.5], ["In", "2g", 0, 0.5, 0.8777]], "relaxed_in": "r²SCAN", "starting_structure": "a calculated one from the Alexandria database"}, "ground_state": {"method": "r²SCAN", "program": "dft", "energy_above_hull_meV_per_atom": 59, "magnetic_order": "none"}, "notes_on_the_results": {"notes": ["The plasma frequency is 5.20 eV in the ab plane and 3.75 along c, with a root mean square of 4.76. On their own k-mesh, these sums have 0.47 states per eV and atom at the Fermi level.", "The resistivity times λ is 12.5 × 10⁻¹⁶ Ω m² in the ab plane and 23.3 along c, with a harmonic mean of 14.8."]}, "run_times": {"this_property": ["r²SCAN single point with band energies (10 atoms, 196 k-points, bands at 40 k-points): 42 s on 4 vCPUs (Intel Xeon).", "r²SCAN single point with band energies, 9 runs (10 atoms, 196 k-points): from 23 s (bands at 98 k-points) to 62 s (bands at 320 k-points) on 16 vCPUs (Intel Xeon), summing to 7.0 min.", "BoltzTraP2, band interpolation and Boltzmann transport, 5 runs (10 atoms, 9 bands): from 6 s (98 irreducible k-points) to 21 s (1,470 irreducible k-points) on 4 vCPUs (AMD EPYC), summing to 54 s.", "Together these used 2.0 vCPU-hours."]}}